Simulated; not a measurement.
{"series": "β-hydride elimination, as the top layers change (reaction: GeH₂C₄H₉* → GeH₃* + CH₂C(CH₃)₂(g); crystal: Si; face: (001)-2×1; cover of the other sites: H; site: the two atoms of one dimer; other atom's group: H)", "what_changes": "the top layers", "about": "These values are gathered from the members' own records, and the series may have further members that aren't given here. A pair of members is compared in the methods that have both. The methods disagree on it if two put it in opposite orders, each by more than any stated margin, and it's otherwise too close to tell if one is within that margin. Signs are counted likewise. A percentage is null where the mean size is within the margin. Agreement between methods doesn't show that they're right.", "quantities": [{"quantity": "the reaction energy, in eV", "methods_and_checks": [{"for": ["the crystal's own, at the two atoms of one dimer (Si–GeH₂C₄H₉ and Si–H)"], "about": "Plane-wave PAW DFT on slabs in VASP 6.6.1, with no zero-point terms. A learned potential proposed the structures, r²SCAN+rVV10 converged them, and any other method is a single point on those. Too few measurements were found to check this sort of step. Against 2 barriers to ethylene's leaving from ethyl groups on Si(001), with and without Ge, with zero-point terms added and the lowest of our mechanisms for each, r²SCAN+rVV10 was off by 0.06 eV on average (3% of their mean size), and too high in 1. On the same structures the error was 0.17 eV (9%) in HSE06-D3(BJ), 0.16 eV (8%) in rev-vdW-DF2, 0.59 eV (31%) in RPBE. Both references rest on desorption peaks with an assumed prefactor, and are uncertain by about 15%. These checks, and any counts of repeated searches, are from calculations in our DFT code, another code. On our DFT code's structures for 81 cases, VASP's barriers and energies differed from that code's by a mean 0.016 eV in r²SCAN+rVV10 (1.4% of their mean size), by 0.009 eV or less in HSE06-D3(BJ) and RPBE (under 1%), and by 0.031 eV in rev-vdW-DF2 (3%). In the 38 quickest of 64 cases that were repeated whole, r²SCAN+rVV10's values differed by a median 0.013 eV (1%). But three of those searches ended with another path or site, and had values up to fourfold, or 1.5 eV, apart. RPBE has no dispersion term, so can put a state that dispersion binds, as it does a large adsorbed molecule, far too high. The methods' agreement is therefore also counted without it."}, {"for": ["with its top layer of Ge, at the two atoms of one dimer (Ge–GeH₂C₄H₉ and Ge–H)"], "about": "Plane-wave PAW DFT on slabs in VASP 6.6.1, with no zero-point terms. A learned potential proposed the structures, r²SCAN+rVV10 converged them, and any other method is a single point on those. Too few measurements were found to check this sort of step. Against 2 barriers to ethylene's leaving from ethyl groups on Si(001), with and without Ge, with zero-point terms added and the lowest of our mechanisms for each, r²SCAN+rVV10 was off by 0.06 eV on average (3% of their mean size), and too high in 1. On the same structures the error was 0.17 eV (9%) in HSE06-D3(BJ), 0.16 eV (8%) in rev-vdW-DF2, 0.59 eV (31%) in RPBE. Both references rest on desorption peaks with an assumed prefactor, and are uncertain by about 15%. These checks, and any counts of repeated searches, are from calculations in our DFT code, another code. On our DFT code's structures for 81 cases, VASP's barriers and energies differed from that code's by a mean 0.016 eV in r²SCAN+rVV10 (1.4% of their mean size), by 0.009 eV or less in HSE06-D3(BJ) and RPBE (under 1%), and by 0.031 eV in rev-vdW-DF2 (3%). In the 38 quickest of 64 cases that were repeated whole, r²SCAN+rVV10's values differed by a median 0.013 eV (1%). But three of those searches ended with another path or site, and had values up to fourfold, or 1.5 eV, apart. RPBE has no dispersion term, so can put a state that dispersion binds, as it does a large adsorbed molecule, far too high. The methods' agreement is therefore also counted without it. A value “on a cluster” is a hybrid's on the slab, corrected to the named method on a cluster that is cut from it, and so isn't independent of that hybrid's."}], "members": [{"member": "the crystal's own, at the two atoms of one dimer (Si–GeH₂C₄H₉ and Si–H)", "r²SCAN+rVV10": 1.23, "HSE06-D3(BJ)": 1.3, "rev-vdW-DF2": 1.14, "RPBE": 0.7}, {"member": "with its top layer of Ge, at the two atoms of one dimer (Ge–GeH₂C₄H₉ and Ge–H)", "r²SCAN+rVV10": 1.24, "CCSD(T) on a cluster": 1.22, "HSE06-D3(BJ)": 1.3, "rev-vdW-DF2": 1.13, "RPBE": 0.74, "ωB97M-V on a cluster": 1.22}], "agreement": {"margin": 0.03, "all methods but RPBE and CCSD(T) on a cluster and ωB97M-V on a cluster": {"on_each_member's_sign": {"agree": 2, "disagree": 0}, "on_each_pair's_order": {"agree": 0, "disagree": 0, "too_close_to_tell": 1}}, "all methods": {"on_each_member's_sign": {"agree": 2, "disagree": 0}, "on_each_pair's_order": {"agree": 0, "disagree": 0, "too_close_to_tell": 1}}, "HSE06-D3(BJ) against r²SCAN+rVV10": {"on_each_member's_sign": {"agree": 2, "disagree": 0}, "on_each_pair's_order": {"agree": 0, "disagree": 0, "too_close_to_tell": 1}, "mean_difference": 0.065, "mean_absolute_difference_as_percent_of_the_mean_size": 5.3, "mean_absolute_difference_in_changes_between_members_as_percent_of_their_mean_size": null}, "rev-vdW-DF2 against r²SCAN+rVV10": {"on_each_member's_sign": {"agree": 2, "disagree": 0}, "on_each_pair's_order": {"agree": 0, "disagree": 0, "too_close_to_tell": 1}, "mean_difference": -0.1, "mean_absolute_difference_as_percent_of_the_mean_size": 8.1, "mean_absolute_difference_in_changes_between_members_as_percent_of_their_mean_size": null}, "RPBE against r²SCAN+rVV10": {"on_each_member's_sign": {"agree": 2, "disagree": 0}, "on_each_pair's_order": {"agree": 0, "disagree": 0, "too_close_to_tell": 1}, "mean_difference": -0.515, "mean_absolute_difference_as_percent_of_the_mean_size": 41.7, "mean_absolute_difference_in_changes_between_members_as_percent_of_their_mean_size": null}}}]}